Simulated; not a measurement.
{"formula": "Cu6CoF12", "space_group": "P-1", "property": "electric field gradients and quadrupole couplings", "method": {"name": "r²SCAN+U (U = 3 eV on Cu and 2.3 eV on Co)", "program": "dft", "known_error": "In our tests on 74 crystals, none a known magnet or with a U, 83 quadrupole couplings lay typically 10% from the measured ones, but small ones can be far off, and in four salts with nearly degenerate d orbitals Fe's Mössbauer splittings were mostly 1.6 to 3 times too large."}, "notes": ["The gradients are for atoms at rest. Vzz is the tensor's principal value of largest size. A coupling is the size of eQVzz/h, for the isotope's tabulated quadrupole moment Q (Stone, IAEA, INDC(NDS)-0833, 2021). A site's number counts its element's sites in the structure's order.", "The gradients are those of the magnetic state, whose order, uneven filling of the orbitals or slight distortion can give a site a gradient or an asymmetry that the structure's symmetry forbids. Where it makes a site's atoms differ, the largest is given. An NQR line leaves out the hyperfine field of that order, which would split it.", "The remaining notes are on the crystal's structure and ground state.", "r²SCAN+U can choose the wrong magnetic order, or give one to a crystal that really has none."], "caution": "Some of these results are doubtful; see the notes after them.", "structure": {"cell": {"a": 6.073, "b": 6.076, "c": 6.303, "alpha": 99.45, "beta": 101.17, "gamma": 98.39}, "sites": [["Cu", "2i", 0.1526, 0.5803, 0.3263], ["Cu", "2i", 0.268, 0.084, 0.6052], ["Cu", "2i", 0.3874, 0.6767, 0.8882], ["Co", "1a", 0, 0, 0], ["F", "2i", 0.0495, 0.6813, 0.8852], ["F", "2i", 0.1312, 0.3507, 0.5862], ["F", "2i", 0.1765, 0.9716, 0.2935], ["F", "2i", 0.3042, 0.111, 0.9214], ["F", "2i", 0.3627, 0.7846, 0.604], ["F", "2i", 0.4031, 0.5696, 0.1767]], "relaxed_in": "r²SCAN+U (U = 3 eV on Cu and 2.3 eV on Co)", "starting_structure": "a calculated one from the Alexandria database"}, "values": {"sites": {"Cu1": {"Vzz_1e21_V_per_m2": -14.0, "asymmetry": 0.15, "Vzz_axis": "at 80° to its shortest bond (to F)", "isotope": "63Cu", "quadrupole_coupling_size_MHz": 74.7, "highest_NQR_line_MHz": 37.5}, "Cu2": {"Vzz_1e21_V_per_m2": -9.5, "asymmetry": 0.17, "Vzz_axis": "at 82° to its shortest bond (to F)", "isotope": "63Cu", "quadrupole_coupling_size_MHz": 50.5, "highest_NQR_line_MHz": 25.4}, "Cu3": {"Vzz_1e21_V_per_m2": 11.6, "asymmetry": 0.58, "Vzz_axis": "towards a neighbouring F", "isotope": "63Cu", "quadrupole_coupling_size_MHz": 62.0, "highest_NQR_line_MHz": 32.7}, "Co": {"Vzz_1e21_V_per_m2": 9.32, "asymmetry": 0.45, "isotope": "59Co", "quadrupole_coupling_size_MHz": 94.7, "highest_NQR_line_MHz": 19.9}, "F1": {"Vzz_1e21_V_per_m2": -7.81, "asymmetry": 0.52}, "F2": {"Vzz_1e21_V_per_m2": 9.21, "asymmetry": 0.6}, "F3": {"Vzz_1e21_V_per_m2": 10.0, "asymmetry": 0.29}, "F4": {"Vzz_1e21_V_per_m2": -7.73, "asymmetry": 0.35}, "F5": {"Vzz_1e21_V_per_m2": -7.47, "asymmetry": 0.4}, "F6": {"Vzz_1e21_V_per_m2": 7.58, "asymmetry": 0.97}}}, "ground_state": {"method": "r²SCAN+U", "program": "dft", "energy_above_hull_meV_per_atom": 82, "magnetic_order": "ferrimagnetic", "kind_of_order_is_decided_in_this_method": false}, "notes_on_the_results": {"notes": ["By Löwdin's projections, Cu1's d orbitals hold 9.40 electrons, and dxy + dx²−y² − (dxz + dyz)/2 − dz² is −0.54, with z along the axis of Vzz; Cu2's d orbitals hold 9.36 electrons, and dxy + dx²−y² − (dxz + dyz)/2 − dz² is −0.56, with z along the axis of Vzz; Cu3's d orbitals hold 9.51 electrons, and dxy + dx²−y² − (dxz + dyz)/2 − dz² is +0.40, with z along the axis of Vzz. These counts move charge from anions to cations, so they compare only between sites with like neighbours, and to about 0.03 electron. A positive imbalance makes Vzz more positive, but uneven p orbitals, which aren't counted, often outweigh it.", "At Co, F1, F2, F3, F4, F5 and F6, a coarser mesh of k-points may change the gradient by up to a quarter, or by 0.04 × 10²¹ V/m² where it is small.", "Where the asymmetry is near 1, Vzz's sign and axis say little.", "The remaining notes are on the crystal's structure and ground state.", "The lowest calculated mixture of competing phases rests on the fitted energy of Cu, with which that metal's compounds are usually off by 0.1 eV for each of its atoms, and seldom by over 0.3. Alloys and other metal-rich compounds of Cu are left out in r²SCAN+U, and one of them might lower the mixture.", "The magnetic order is undecided, since the lowest states are too close to rank with confidence.", "The electrons with a U may settle in several states, and this is the lowest that a search found in this cell.", "The ground state's Fermi level lies about 0.3 eV above a gap of about 1.4 eV, with 2 electrons between them for every 19 atoms.", "The crystal comes out as a metal with its U, which suits insulators: a U favours moments, and an order of charges or orbitals that would open a gap can be missed."]}, "run_times": {"this_property": ["r²SCAN+U single point with electric field gradients, 2 runs (19 atoms, spin-polarised): 2.7 min (420 k-points) and 24 min (1,008 k-points) on 16 vCPUs (AMD EPYC).", "r²SCAN+U single point (19 atoms, 480 k-points, spin-polarised): 3.7 min on 16 vCPUs (AMD EPYC).", "Together these used 8.2 vCPU-hours."]}}